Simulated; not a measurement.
{"material": "amorphous SiO₂/largely crystalline HfO₂ with an oxide layer of 75% Ta and 25% Ce", "family": "dipole layers between amorphous silica and largely crystalline hafnia", "design": {"dopant": "Ce", "codopant": "Ta", "share": 75}, "added_cations_1e14_per_cm2": {"Ce": 1.81, "Ta": 5.44}, "method": "Learned potentials made this structure. NEP89 quenched the two films, and PET-MAD relaxed them, and then, with every mass set to 25 u, melted the middle of the stack at 5000 K, held it at 3200 K for 4.5 ps, cooled it to 1400 K in 9 ps and then to 100 K, and relaxed it. r²SCAN at 500 eV (PAW, Γ point, dipole correction) then relaxed it for up to 12 steps, towards 0.12 eV/Å. Atoms tagged 0 stayed where the potentials put them, and those tagged 2 moved as one body. The undoped stacks' and crystalline oxides' values were calculated beforehand in the DFT code, with the same PAW files. A threshold shift is the vacuum step of a blank, which is the same stack with a layer of HfO₂, less this stack's.", "check_against_measurements": "This method missed its check: for six elements, differences between mean shifts were 0.32 V off, where 0.25 was allowed and predicting no change gives 0.44. That supports a large change's direction, and not its size. The other quantities are unchecked. No measured shift was compared for Ce.", "limits": "There is no silicon channel, gate metal or fixed charge, and the layer was put at the interface by hand. The potentials have no explicit long-range electrostatics. PET-MAD's energies favour large dipoles more than r²SCAN's do, so it probably exaggerates differences between layers. The slab's free faces can set its gap. The melt's height is fixed by an assumed volume for each oxide, which the added thickness mostly repeats.", "note": "This is one small glass. Its step scatters from glass to glass by 0.6 to 1.2 V, depending on the layer, so only the mean of many is a prediction. A state's shares are as the DFT code divides it among the atoms, and another division would give other shares.", "zero_of_the_shifts": "The blank only adds HfO₂ to HfO₂, which should shift nothing, yet its vacuum step lies 0.26 ± 0.05 V from that of the stack with no layer, for an unknown cause. So the zero of these shifts is unsure by about that much, and those from the blank were mostly more negative than the measured ones.", "threshold_shift_of_all_cells_V": {"mean": -0.377, "standard_error": 0.063, "cells": 125, "mean_from_the_stack_with_no_layer": -0.113}, "r2SCAN": {"vacuum_step_hafnia_less_silica_eV": -1.428, "slab_gap_eV": 1.478, "highest_filled_state_shares": {"O": 0.92, "Si": 0.0, "Hf": 0.02, "Ce": 0.04, "Ta": 0.01}, "lowest_empty_state_shares": {"O": 0.04, "Si": 0.0, "Hf": 0.0, "Ce": 0.96, "Ta": 0.0}, "threshold_shift_V": -0.575, "largest_force_left_eV_per_angstrom": 0.069, "dopants": {"Ce": {"effective_coordination_number": 5.19, "oxygen_bond_angstrom": 2.258, "share_of_its_oxygens_on_Si": 0.33, "share_of_its_oxygens_on_Hf": 0.67}, "Ta": {"effective_coordination_number": 5.21, "oxygen_bond_angstrom": 1.95, "share_of_its_oxygens_on_Si": 0.21, "share_of_its_oxygens_on_Hf": 0.62}}, "Si_O_Si_bridges": 43, "oxygens_on_one_Si": 10, "O_O_bonds": 0}, "structure_from_the_learned_potentials": {"cell_angstrom": [10.5, 10.5, 30.0], "elements": "O O Si O Si Si Si O O O O Si O O O O O O O Si O Si O Si O Si Si O O Si O Si O O O O O Si O O Si O Si Si O O Si O O O O Si Si O O O Si O Si O O O O O O O O Si O Si Si O Hf O O Hf O Hf O O Hf O Hf O O O O O Hf Hf O O Hf O O O O Hf O O Hf O O O O O O O Hf Hf O O O O Hf O Hf O Hf Hf O O Hf Hf Hf O O Hf O O Hf O Hf O O O O Hf O Hf O O O O O O Ce O Ce Ta O O O Ta Ta O O O O Ta O O O O O O O O Ta O Ta", "tags": "011100011011011010010101011011011011110001000101111110110001100010011101221111111222212112211211212112111122122121222221122211212222211122112121111111111111111111111111111", "positions_angstrom": [[1.367, 3.552, 9.049], [1.19, 4.833, 11.363], [6.887, 4.881, 9.55], [4.528, 4.725, 12.556], [2.68, 0.043, 7.254], [1.785, 3.06, 7.553], [7.221, 2.867, 5.938], [4.832, 0.383, 15.2], [8.935, 9.29, 10.999], [1.906, 1.447, 7.486], [5.607, 7.927, 15.99], [4.957, 8.767, 11.864], [5.672, 4.278, 8.641], [4.359, 9.946, 12.788], [5.141, 7.338, 12.601], [3.459, 10.0, 8.6], [5.171, 3.768, 16.513], [0.466, 3.497, 6.628], [2.461, 7.602, 8.579], [0.996, 2.977, 15.561], [6.526, 1.433, 5.536], [0.381, 6.066, 12.053], [8.234, 2.994, 7.29], [7.593, 10.04, 10.554], [9.153, 5.465, 6.56], [5.65, 5.855, 12.204], [7.303, 2.605, 11.347], [6.089, 9.77, 6.77], [5.696, 2.719, 11.323], [4.87, 0.74, 13.628], [8.081, 5.749, 8.878], [10.448, 8.756, 10.801], [0.913, 2.123, 11.507], [5.876, 3.805, 6.151], [0.829, 2.885, 13.943], [10.45, 7.122, 10.881], [6.085, 5.8, 10.638], [1.598, 3.408, 10.693], [10.291, 7.312, 7.873], [7.688, 7.738, 7.348], [4.943, 3.433, 7.461], [0.127, 4.197, 16.101], [8.811, 6.591, 7.681], [9.366, 3.856, 6.408], [3.839, 0.305, 6.106], [3.839, 8.468, 10.728], [5.399, 0.698, 6.503], [3.19, 3.181, 10.913], [9.556, 5.374, 12.685], [6.965, 5.54, 13.058], [2.941, 8.597, 14.928], [9.298, 5.106, 16.278], [8.282, 4.688, 13.368], [5.242, 8.067, 8.56], [7.761, 3.71, 10.27], [5.552, 0.913, 17.657], [3.756, 8.474, 9.132], [8.5, 3.417, 5.018], [6.584, 8.789, 7.938], [4.046, 2.097, 13.221], [1.153, 6.982, 13.181], [1.533, 9.385, 6.957], [3.312, 3.668, 7.251], [7.314, 9.8, 8.987], [7.762, 1.119, 10.913], [0.505, 9.265, 9.35], [5.182, 1.82, 7.693], [0.738, 1.518, 13.05], [8.405, 4.719, 14.963], [4.333, 3.195, 12.041], [1.046, 8.33, 8.136], [0.843, 9.312, 12.005], [8.419, 9.63, 23.448], [4.921, 0.565, 24.975], [8.436, 6.799, 21.108], [1.389, 10.464, 19.592], [1.25, 6.788, 21.166], [0.2, 8.222, 17.163], [8.456, 1.496, 21.324], [4.927, 9.322, 21.298], [10.182, 2.493, 20.912], [10.166, 5.498, 23.166], [1.414, 4.379, 23.452], [3.169, 0.242, 23.163], [3.167, 5.489, 23.157], [10.09, 1.031, 19.38], [10.169, 0.247, 23.155], [6.753, 6.528, 19.319], [6.225, 9.74, 16.571], [6.669, 6.965, 24.548], [1.417, 0.564, 24.976], [4.9, 4.025, 21.322], [4.684, 10.338, 19.386], [1.414, 3.006, 24.926], [3.069, 5.999, 19.916], [1.977, 7.508, 17.299], [4.914, 3.007, 24.93], [8.401, 5.287, 19.612], [3.166, 2.963, 22.97], [8.424, 9.358, 21.077], [5.045, 5.374, 19.673], [8.416, 5.818, 24.982], [3.034, 9.108, 19.602], [1.542, 1.573, 20.933], [1.615, 4.075, 21.18], [3.02, 1.129, 18.935], [10.167, 8.22, 22.969], [6.668, 8.219, 22.965], [6.668, 7.981, 20.818], [10.168, 6.968, 24.554], [4.918, 5.816, 24.971], [5.01, 6.814, 21.142], [10.169, 2.971, 22.968], [7.486, 1.572, 19.11], [3.169, 6.962, 24.544], [3.168, 8.215, 22.961], [10.169, 1.714, 24.55], [6.67, 0.246, 23.158], [6.669, 1.712, 24.553], [3.337, 2.681, 20.617], [10.15, 9.028, 19.117], [8.419, 0.564, 24.976], [1.418, 9.629, 23.447], [3.168, 1.712, 24.554], [10.106, 7.918, 20.865], [0.194, 8.887, 15.187], [8.417, 8.259, 24.921], [3.15, 7.73, 20.994], [4.917, 8.257, 24.919], [8.42, 3.006, 24.923], [4.917, 4.374, 23.451], [6.669, 5.494, 23.16], [8.418, 4.381, 23.453], [5.024, 1.483, 20.654], [3.911, 3.71, 18.931], [8.326, 4.093, 21.312], [1.42, 8.258, 24.92], [4.919, 9.628, 23.447], [8.394, 4.626, 17.554], [6.809, 2.586, 20.914], [1.42, 5.817, 24.977], [1.206, 9.362, 21.328], [6.663, 2.967, 22.972], [6.664, 3.975, 19.374], [8.016, 3.122, 12.786], [10.185, 6.476, 19.221], [6.78, 2.794, 17.35], [8.026, 2.023, 15.653], [2.761, 0.635, 16.5], [1.407, 8.834, 13.828], [2.602, 3.151, 15.938], [9.719, 0.901, 13.267], [0.779, 1.534, 16.216], [8.066, 0.942, 14.201], [3.497, 4.555, 16.974], [8.186, 9.903, 17.548], [7.558, 9.876, 14.976], [4.21, 9.359, 17.414], [9.673, 6.654, 16.458], [1.218, 5.322, 19.703], [6.427, 1.08, 13.252], [6.364, 9.324, 11.318], [1.38, 10.001, 17.544], [4.413, 6.174, 17.808], [6.526, 9.392, 19.295], [1.828, 4.814, 18.013], [10.173, 3.992, 19.58], [1.715, 0.372, 13.746], [8.455, 10.435, 19.323], [3.351, 5.849, 15.591], [3.787, 7.55, 16.439]]}, "structure_after_r2SCAN": {"cell_angstrom": [10.5, 10.5, 30.0], "elements": "O O Si O Si Si Si O O O O Si O O O O O O O Si O Si O Si O Si Si O O Si O Si O O O O O Si O O Si O Si Si O O Si O O O O Si Si O O O Si O Si O O O O O O O O Si O Si Si O Hf O O Hf O Hf O O Hf O Hf O O O O O Hf Hf O O Hf O O O O Hf O O Hf O O O O O O O Hf Hf O O O O Hf O Hf O Hf Hf O O Hf Hf Hf O O Hf O O Hf O Hf O O O O Hf O Hf O O O O O O Ce O Ce Ta O O O Ta Ta O O O O Ta O O O O O O O O Ta O Ta", "tags": "011100011011011010010101011011011011110001000101111110110001100010011101221111111222212112211211212112111122122121222221122211212222211122112121111111111111111111111111111", "positions_angstrom": [[1.367, 3.552, 9.049], [1.239, 4.836, 11.351], [6.887, 4.883, 9.541], [4.558, 4.722, 12.533], [2.68, 0.043, 7.254], [1.785, 3.06, 7.553], [7.221, 2.867, 5.938], [4.825, 0.392, 15.147], [8.932, 9.26, 10.996], [1.906, 1.447, 7.486], [5.607, 7.91, 15.907], [4.968, 8.763, 11.854], [5.672, 4.278, 8.641], [4.356, 9.95, 12.757], [5.159, 7.34, 12.596], [3.459, 10.0, 8.6], [5.129, 3.706, 16.435], [0.466, 3.497, 6.628], [2.461, 7.602, 8.579], [0.97, 2.963, 15.51], [6.526, 1.433, 5.536], [0.404, 6.053, 12.028], [8.234, 2.994, 7.29], [7.602, 10.027, 10.548], [9.153, 5.465, 6.56], [5.665, 5.862, 12.177], [7.314, 2.595, 11.315], [6.089, 9.77, 6.77], [5.71, 2.713, 11.28], [4.874, 0.752, 13.578], [8.081, 5.749, 8.878], [10.446, 8.743, 10.79], [0.954, 2.113, 11.474], [5.876, 3.805, 6.151], [0.848, 2.884, 13.893], [10.46, 7.11, 10.862], [6.079, 5.815, 10.608], [1.626, 3.409, 10.678], [10.291, 7.312, 7.873], [7.688, 7.738, 7.348], [4.943, 3.433, 7.461], [0.106, 4.185, 16.047], [8.811, 6.591, 7.681], [9.366, 3.856, 6.408], [3.839, 0.305, 6.106], [3.844, 8.461, 10.726], [5.399, 0.698, 6.503], [3.219, 3.189, 10.869], [9.592, 5.342, 12.656], [7.001, 5.542, 12.99], [2.958, 8.604, 14.881], [9.273, 5.088, 16.217], [8.298, 4.674, 13.317], [5.242, 8.067, 8.56], [7.767, 3.712, 10.249], [5.578, 0.877, 17.588], [3.756, 8.474, 9.132], [8.5, 3.417, 5.018], [6.584, 8.789, 7.938], [4.05, 2.108, 13.179], [1.174, 6.968, 13.154], [1.533, 9.385, 6.957], [3.312, 3.668, 7.251], [7.314, 9.8, 8.987], [7.786, 1.108, 10.894], [0.505, 9.265, 9.35], [5.182, 1.82, 7.693], [0.766, 1.51, 13.011], [8.385, 4.69, 14.912], [4.356, 3.201, 12.001], [1.046, 8.33, 8.136], [0.847, 9.32, 11.978], [8.387, 9.574, 23.367], [4.889, 0.509, 24.894], [8.412, 6.751, 21.03], [1.368, 10.444, 19.53], [1.215, 6.74, 21.092], [0.18, 8.185, 17.101], [8.423, 1.453, 21.274], [4.894, 9.28, 21.209], [10.141, 2.458, 20.836], [10.134, 5.442, 23.086], [1.382, 4.323, 23.371], [3.137, 0.186, 23.083], [3.135, 5.433, 23.076], [10.06, 0.995, 19.33], [10.137, 0.191, 23.075], [6.717, 6.501, 19.249], [6.217, 9.726, 16.46], [6.636, 6.909, 24.468], [1.384, 0.508, 24.896], [4.861, 3.987, 21.242], [4.666, 10.304, 19.306], [1.382, 2.95, 24.845], [3.039, 6.004, 19.816], [1.962, 7.503, 17.22], [4.881, 2.951, 24.849], [8.373, 5.254, 19.537], [3.134, 2.907, 22.889], [8.401, 9.318, 21.005], [5.008, 5.351, 19.606], [8.384, 5.762, 24.902], [3.009, 9.088, 19.519], [1.521, 1.545, 20.853], [1.604, 4.044, 21.088], [3.003, 1.099, 18.844], [10.135, 8.164, 22.888], [6.635, 8.163, 22.884], [6.636, 7.938, 20.748], [10.136, 6.912, 24.473], [4.886, 5.76, 24.89], [4.974, 6.78, 21.076], [10.137, 2.915, 22.888], [7.487, 1.555, 19.05], [3.136, 6.906, 24.464], [3.136, 8.159, 22.88], [10.137, 1.658, 24.469], [6.637, 0.19, 23.077], [6.637, 1.656, 24.473], [3.312, 2.649, 20.528], [10.109, 9.002, 19.039], [8.387, 0.508, 24.895], [1.386, 9.573, 23.366], [3.136, 1.656, 24.473], [10.079, 7.875, 20.789], [0.202, 8.884, 15.136], [8.385, 8.203, 24.841], [3.114, 7.706, 20.913], [4.885, 8.201, 24.838], [8.388, 2.95, 24.843], [4.885, 4.318, 23.37], [6.637, 5.438, 23.079], [8.386, 4.325, 23.373], [5.004, 1.452, 20.556], [3.887, 3.69, 18.849], [8.304, 4.037, 21.223], [1.388, 8.202, 24.839], [4.887, 9.572, 23.367], [8.374, 4.61, 17.492], [6.784, 2.544, 20.84], [1.388, 5.761, 24.897], [1.181, 9.311, 21.241], [6.631, 2.911, 22.892], [6.629, 3.948, 19.295], [8.032, 3.104, 12.75], [10.162, 6.452, 19.124], [6.76, 2.766, 17.301], [8.0, 2.008, 15.587], [2.708, 0.6, 16.424], [1.417, 8.82, 13.784], [2.571, 3.103, 15.905], [9.752, 0.892, 13.214], [0.72, 1.516, 16.148], [8.083, 0.945, 14.128], [3.475, 4.536, 16.895], [8.157, 9.887, 17.463], [7.559, 9.87, 14.88], [4.195, 9.351, 17.329], [9.64, 6.641, 16.377], [1.195, 5.292, 19.622], [6.428, 1.091, 13.204], [6.373, 9.324, 11.317], [1.339, 9.987, 17.48], [4.407, 6.156, 17.725], [6.52, 9.366, 19.24], [1.81, 4.792, 17.929], [10.148, 3.966, 19.51], [1.748, 0.376, 13.725], [8.431, 10.388, 19.244], [3.329, 5.835, 15.517], [3.79, 7.529, 16.368]]}, "run_times": ["melt and quench of 2 cells with the learned potential PET-MAD, 64 runs (171 atoms): 2,213 to 5,624 s each on 4 vCPUs (AMD EPYC, Intel Xeon).", "r²SCAN relaxation, 128 runs (171 atoms): 453 to 12,162 s each on 16 vCPUs (AMD EPYC, Intel Xeon).", "HSE06 single point, 4 runs (171 atoms): 829 to 1,451 s each on 16 vCPUs (Intel Xeon)."]}